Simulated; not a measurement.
{"formula": "Zr2Pd2AlBi", "space_group": "I-42d", "property": "electric field gradients and quadrupole couplings", "method": {"name": "r²SCAN", "program": "dft", "known_error": "In our tests on 74 crystals, 83 quadrupole couplings of various elements lay typically 10% from the measured ones, and within 25% four times in five, though small ones can be far off."}, "notes": ["The gradients are for atoms at rest. Vzz is the tensor's principal value of largest size. A coupling is the size of eQVzz/h, for the isotope's tabulated quadrupole moment Q (Stone, IAEA, INDC(NDS)-0833, 2021, and for Bi arXiv:2503.19488). The gradients are calculated with harder PAW data than usual, which can change the gradients at elements other than Bi by about a tenth.", "Spin–orbit coupling is left out, which can move the gradients at and beside Bi. In our tests it moved some heavy elements' by next to nothing, and Bi's in Bi₂Se₃ by over half.", "The remaining notes are on the crystal's structure and ground state.", "In an intermetallic compound, boride, carbide or silicide of a transition metal, the gap in r²SCAN can be too wide as well as too narrow."], "caution": "Some of these results are doubtful; see the notes after them.", "values": {"sites": {"Zr": {"Vzz_1e21_V_per_m2": -4.52, "asymmetry": 0.98, "isotope": "91Zr", "quadrupole_coupling_size_MHz": 19.2, "highest_NQR_line_MHz": 5.11}, "Pd": {"Vzz_1e21_V_per_m2": null}, "Al": {"Vzz_1e21_V_per_m2": -0.26, "asymmetry": 0.0, "isotope": "27Al", "quadrupole_coupling_size_MHz": 0.922, "highest_NQR_line_MHz": 0.277}, "Bi": {"Vzz_1e21_V_per_m2": 3.98, "asymmetry": 0.0, "Vzz_axis": "along c", "isotope": "209Bi", "quadrupole_coupling_size_MHz": 40.6, "highest_NQR_line_MHz": 6.77}}}, "structure": {"cell": {"a": 6.343, "c": 12.669}, "sites": [["Zr", "8c", 0, 0, 0.2448], ["Pd", "8d", 0.2329, 0.25, 0.125], ["Al", "4a", 0, 0, 0], ["Bi", "4b", 0, 0, 0.5]], "relaxed_in": "r²SCAN", "starting_structure": "a calculated one from the Open Quantum Materials Database"}, "ground_state": {"method": "r²SCAN", "program": "dft", "energy_above_hull_meV_per_atom": 13, "magnetic_order": "none"}, "notes_on_the_results": {"notes": ["In 10²¹ V/m², Vzz comes out as −10.7 (asymmetry 0.83) at Pd. That isn't given as a value, since it's what is left of large parts that cancel, on which our codes have disagreed.", "By Löwdin's projections, Bi's p orbital along the axis of Vzz holds 1.24 electrons, and the two across it 1.24 each on average. These counts move charge from anions to cations, so they compare only between sites with like neighbours, and to about 0.03 electron. In our tests an imbalance of under 0.2 electron followed the gradient poorly.", "Where the asymmetry is near 1, Vzz's sign and axis say little."]}, "run_times": {"this_property": ["r²SCAN single point with electric field gradients (12 atoms, 147 k-points, 800 eV cutoff): 45 s on 4 vCPUs (AMD EPYC).", "r²SCAN single point (12 atoms, 147 k-points): 24 s on 4 vCPUs (AMD EPYC).", "Together these used 4.6 vCPU-minutes."]}}